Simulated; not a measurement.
{"formula": "RbTlGa2F8", "space_group": "I-4", "property": "band gap", "method": {"name": "HSE06, without phonons or spin–orbit coupling, but for the values that name the coupling", "program": "dft"}, "notes": ["HSE06's band edges were sought on its k-mesh, at points where the ground state's bands lie at or near their edges, and where its own levels pointed to a narrower gap. So a place that symmetry doesn't fix is usually taken from those bands, and is only rough.", "The change that spin–orbit coupling makes to the gap is from HSE06 made self-consistent with it.", "In our tests on five halides of Tl or Pb, HSE06's gap with the coupling was 0.4 to 1.0 eV narrower than the measured one.", "Coordinates of k are in the reciprocal axes of the conventional cell."], "values": {"band_gap_eV": 6.22, "gap_type": "indirect", "valence_top_at": "near k = (0.02, 0.59, 0)", "conduction_bottom_at": "zone-boundary point k = (0, 0, 1)", "least_direct_gap_eV": 6.32, "least_direct_gap_at": "zone-boundary point k = (0, 0, 1)", "band_gap_with_spin_orbit_eV": 6.09, "least_direct_gap_with_spin_orbit_eV": 6.19}, "structure": {"cell": {"a": 5.837, "c": 12.273}, "sites": [["Rb", "2a", 0, 0, 0], ["Tl", "2c", 0, 0.5, 0.25], ["Ga", "2b", 0, 0, 0.5], ["Ga", "2d", 0, 0.5, 0.75], ["F", "8g", 0.1442, 0.2095, 0.4194], ["F", "8g", 0.145, 0.7078, 0.8312]], "relaxed_in": "r²SCAN", "starting_structure": "a calculated one from the Alexandria database"}, "ground_state": {"method": "r²SCAN", "program": "dft", "energy_above_hull_meV_per_atom": 74, "band_gap_eV": 5.42, "band_gap_with_spin_orbit_eV": 5.29, "magnetic_order": "none"}, "notes_on_the_results": {"on_the_method": {"known_error": "In our tests on 19 halides to which it gave over 6 eV, HSE06 was 2 eV narrower than the measured gap on average."}}, "run_times": {"this_property": ["HSE06 single point with band energies, 2 runs (12 atoms): 9 s (16 k-points, bands at 2 k-points) and 27 s (32 k-points, bands at 5 k-points) on 16 vCPUs.", "HSE06+SOC single point with band energies (12 atoms, 16 k-points, bands at 2 k-points): 1.8 min on 16 vCPUs (Intel Xeon).", "Together these used 39 vCPU-minutes."]}}